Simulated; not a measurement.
{"material": "TaPt₃ on CdTe(001)", "family": "metallic compounds on III–V and II–VI semiconductors", "design": {"semiconductor": "CdTe", "face": "(001)", "contact": "TaPt3"}, "name": "TaPt₃ on CdTe(001)", "semiconductor": "CdTe", "semiconductor_face": "(001)", "contact": "TaPt3", "contact_structure": "relaxed from COD 1523695", "contact_space_group": "P2_1/m", "spin": "none, so any magnetic order is left out", "terminating_element": null, "segregated_element": null, "method": "Periodic cells of alternating semiconductor and contact, each with two interfaces and its own orientation of the contact, which takes the strain. The learned potential PET-MAD chose each cell's endings and arrangement. Our DFT code then relaxed all but the semiconductor's middle in r²SCAN (PAW, 480 eV). A barrier joins r²SCAN's Fermi level to the bulk's HSE06 band edges through the electrostatic potential in that middle, with spin–orbit coupling in the valence edge. It and the interface energy are means of the cell's two interfaces. The interface energy is against the bulk semiconductor and the strained contact, whose strain energy is the learned potential's, at the chemical potentials given, which are in the middle of any range that is left free, and against the pure element for any added atoms. That with no reservoir has each cell at the potentials that favour it least, of those that the two crystals allow. A relaxation has settled once its forces are under 0.12 eV/Å and the next step promises under 0.03 eV, or once they are under 0.35 eV/Å and two steps have gained under 0.03 eV.", "check_against_measurements": {"summary": "This method failed its comparison with measurements on such contacts. Against 47 published barriers of cleanly laid contacts on III–V crystals, nearly all pure metals and two on an antimony-covered face, it was 0.30 eV off (root mean square), and 0.19 eV too low on average. The difference between two contacts on one crystal was 0.22 eV off, which is worse than the 0.17 eV of predicting none, though the difference between two semiconductors under one metal did beat that. These compounds, the ordered alloys and interface energies are unchecked. So these values are this method's, and aren't known to be a real contact's.", "properties": {}}, "notes": ["every interface is clean and at 0 K; the search lets the outer 3 to 4 Å of each crystal mix, which for a reactive metal can take up most or all of the contact, as that may be only 11 Å thick", "the search is short and can miss the lowest arrangement, and the barriers have no image lowering or band bending", "the k-mesh is shifted to leave out the zone's centre, so states at a band's very edge aren't sampled; a negative barrier means that the Fermi level lies in the band, and its size is rough", "VASP supplied the band edges' small steps from the k-mesh to the true extrema, and the spin–orbit shift", "the comparison with measurements above has no II–VI crystal; in a separate one, electron barriers on ZnS, ZnTe and CdTe were nearly 0.4 eV too low"], "caution": "Some of these results are doubtful; see the notes after them.", "electron_barrier_eV": 0.78, "hole_barrier_eV": 0.46, "hse06_band_gap_eV": 1.24, "interface_energy_J_per_m2": 1.19, "interface_energy_with_no_reservoir_J_per_m2": 1.38, "values_are": "means over the cells", "cells_without_a_result": 0, "barrier_standard_error_eV": 0.17, "barrier_standard_error_is": "from these cells' scatter", "chemical_potentials_against_the_elements_eV": {"Cd": -0.57, "Te": -0.57, "Ta": -1.54, "Pt": -0.51}, "cells": [{"contact_face": "(10-1)", "contact_strains_percent": [6.9, -6.8], "area_angstrom2": 107.6, "formula": "Cd34Pt73Ta24Te37", "electron_barrier_eV": 0.61, "hole_barrier_eV": 0.63, "interface_energy_J_per_m2": 1.13, "depth_of_the_deepest_atom_whose_bonding_differs_from_the_bulks_angstrom": 3.4, "k_mesh": [4, 4, 1], "largest_force_eV_per_angstrom": 0.096, "relaxation_settled": true, "thickest_mixed_layer_angstrom": 0.4, "contact_atoms": 97, "contact_atoms_over_3.6_angstrom_from_the_semiconductors": 64, "structure_from_the_learned_potential": {"lattice_angstrom": [[4.639, 9.278, 0.0], [-9.278, 4.639, 0.0], [-1.349, 3.164, 37.011]], "species": ["Pt", "Pt", "Pt", "Ta", "Ta", "Pt", "Pt", "Pt", "Ta", "Ta", "Pt", "Pt", "Ta", "Ta", "Pt", "Ta", "Ta", "Pt", "Pt", "Pt", "Pt", "Pt", "Pt", "Pt", "Pt", "Pt", "Pt", "Pt", "Te", "Te", "Pt", "Te", "Cd", "Cd", "Cd", "Cd", "Te", "Te", "Te", "Te", "Te", "Cd", "Cd", "Cd", "Cd", "Cd", "Te", "Te", "Te", "Te", "Te", "Cd", "Cd", "Cd", "Cd", "Cd", "Te", "Te", "Te", "Te", "Te", "Cd", "Cd", "Cd", "Cd", "Cd", "Te", "Te", "Te", "Te", "Te", "Cd", "Cd", "Cd", "Cd", "Cd", "Te", "Te", "Te", "Te", "Te", "Cd", "Cd", "Cd", "Cd", "Cd", "Te", "Te", "Te", "Te", "Te", "Cd", "Cd", "Cd", "Cd", "Te", "Cd", "Te", "Te", "Te", "Pt", "Pt", "Pt", "Pt", "Pt", "Pt", "Pt", "Pt", "Pt", "Pt", "Pt", "Ta", "Ta", "Pt", "Ta", "Ta", "Pt", "Pt", "Ta", "Ta", "Pt", "Pt", "Pt", "Ta", "Pt", "Ta", "Pt", "Pt", "Pt", "Pt", "Pt", "Pt", "Pt", "Pt", "Pt", "Pt", "Pt", "Pt", "Pt", "Pt", "Pt", "Pt", "Ta", "Ta", "Ta", "Ta", "Pt", "Pt", "Pt", "Pt", "Ta", "Ta", "Ta", "Ta", "Pt", "Pt", "Pt", "Pt", "Pt", "Pt", "Pt", "Pt", "Pt", "Pt", "Pt", "Pt", "Pt", "Pt"], "cartesian_positions_angstrom": [[-0.782, 5.807, -14.839], [-5.382, 8.265, -14.765], [-7.721, 6.257, -14.837], [-3.201, 6.775, -14.76], [1.396, 4.354, -14.731], [-5.397, 5.106, -14.78], [-3.072, 3.928, -14.777], [-0.843, 2.607, -14.757], [0.483, 8.205, -14.065], [-4.111, 10.635, -14.04], [-1.784, 9.455, -14.057], [2.781, 6.932, -13.997], [-5.067, 2.703, -13.39], [3.818, 9.585, -13.257], [-7.513, 4.18, -13.032], [-6.081, 6.705, -12.712], [-1.37, 4.222, -12.716], [0.721, 5.872, -12.573], [-1.608, 7.02, -12.573], [-3.893, 8.29, -12.548], [-6.315, 9.305, -12.316], [-4.027, 4.942, -12.324], [0.52, 2.406, -12.281], [-0.068, 9.859, -11.953], [-2.435, 11.043, -11.871], [2.021, 8.369, -11.832], [-4.881, 11.907, -11.79], [-2.3, 1.776, -11.536], [-6.197, 4.494, -10.755], [-2.166, 8.725, -10.574], [-6.826, 7.134, -10.296], [-2.504, 4.168, -10.275], [0.628, 4.62, -10.117], [-0.22, 0.49, -10.139], [-5.172, 9.529, -9.84], [0.932, 9.35, -9.403], [-4.759, 7.068, -8.341], [-4.671, 11.898, -8.401], [0.171, 6.836, -8.264], [0.058, 2.46, -8.091], [-4.667, 2.339, -8.116], [2.431, 6.954, -6.548], [-2.372, 2.323, -6.524], [-2.212, 6.955, -6.614], [-2.386, 11.575, -6.596], [-6.866, 6.951, -6.506], [2.32, 9.278, -4.92], [-2.32, 4.639, -4.92], [-2.32, 9.278, -4.92], [-6.959, 4.639, -4.92], [-6.959, 9.278, -4.92], [-4.639, 9.278, -3.28], [0.0, 0.0, -3.28], [0.0, 4.639, -3.28], [0.0, 9.278, -3.28], [-4.639, 4.639, -3.28], [-4.639, 11.598, -1.64], [0.0, 2.32, -1.64], [0.0, 6.959, -1.64], [0.0, 11.598, -1.64], [-4.639, 6.959, -1.64], [-2.32, 6.959, 0.0], [-2.32, 11.598, 0.0], [-6.959, 6.959, 0.0], [2.32, 6.959, 0.0], [-2.32, 2.32, 0.0], [-2.32, 9.278, 1.64], [-6.959, 4.639, 1.64], [-6.959, 9.278, 1.64], [2.32, 9.278, 1.64], [-2.32, 4.639, 1.64], [0.0, 4.639, 3.28], [0.0, 9.278, 3.28], [-4.639, 4.639, 3.28], [-4.639, 9.278, 3.28], [0.0, 0.0, 3.28], [0.0, 6.959, 4.92], [0.0, 11.598, 4.92], [-4.639, 6.959, 4.92], [-4.639, 11.598, 4.92], [0.0, 2.32, 4.92], [-6.98, 6.944, 6.615], [2.335, 6.936, 6.54], [-2.32, 2.37, 6.518], [-2.326, 6.935, 6.565], [-2.325, 11.488, 6.57], [-7.424, 4.555, 8.14], [-2.157, 4.614, 8.182], [2.508, 9.29, 8.157], [-2.16, 9.207, 8.285], [-6.713, 9.381, 8.283], [-4.785, 4.632, 8.802], [0.336, 8.81, 9.801], [-4.344, 9.629, 10.174], [4.162, 9.141, 10.519], [-5.118, 6.782, 10.689], [1.938, 5.821, 10.823], [-0.258, 2.924, 10.909], [-0.741, 11.643, 10.996], [-1.47, 6.47, 11.342], [1.944, 8.255, 12.232], [-2.784, 10.444, 12.324], [-5.048, 11.615, 12.22], [-0.402, 9.343, 12.362], [-4.975, 9.019, 13.257], [1.285, 3.931, 12.813], [-3.647, 5.99, 12.804], [-1.42, 1.515, 12.973], [-8.41, 4.964, 12.966], [-3.702, 2.79, 13.015], [-6.054, 3.899, 13.037], [-1.435, 4.258, 13.084], [-6.316, 6.591, 13.134], [-0.137, 6.906, 13.584], [-2.457, 8.297, 13.848], [2.385, 6.101, 13.864], [3.507, 8.532, 14.504], [-1.182, 10.768, 14.558], [-3.468, 11.981, 14.518], [1.173, 9.669, 14.538], [-4.543, 7.034, 15.224], [-2.21, 5.859, 15.211], [-6.81, 8.256, 15.265], [-4.438, 4.245, 15.209], [0.115, 4.702, 15.268], [0.184, 1.887, 15.238], [-2.242, 2.828, 15.24], [-6.902, 5.12, 15.27], [-3.254, 9.584, 16.046], [1.414, 7.32, 16.027], [-0.911, 8.411, 16.05], [-5.504, 10.814, 16.085], [-1.945, 12.121, 16.864], [2.723, 9.856, 16.862], [0.376, 10.981, 16.853], [-4.253, 13.328, 16.876], [-5.26, 5.505, 17.536], [-0.613, 3.191, 17.526], [-2.942, 4.345, 17.524], [-7.566, 6.693, 17.521], [-2.958, 7.236, 17.622], [1.704, 4.986, 17.642], [-0.649, 6.056, 17.627], [-5.284, 8.394, 17.64], [-1.688, 9.754, 18.364], [2.966, 7.483, 18.386], [0.642, 8.623, 18.384], [-3.986, 10.967, 18.404], [-4.967, 3.182, 19.096], [-0.297, 0.921, 19.127], [-2.643, 2.035, 19.112], [-7.271, 4.379, 19.133], [-3.693, 5.728, 19.86], [0.958, 3.45, 19.86], [-1.414, 4.5, 19.832], [-6.029, 6.872, 19.843], [-1.418, 7.442, 19.948], [-6.033, 9.813, 19.946], [-3.721, 8.634, 19.916], [0.92, 6.33, 19.953], [-2.369, 11.299, 20.618], [2.287, 9.013, 20.593], [-0.068, 10.069, 20.644], [-4.686, 12.44, 20.646], [-5.697, 4.553, 21.471], [-1.09, 2.218, 21.528], [-3.471, 3.294, 21.482], [-8.049, 5.725, 21.492]]}, "structure_relaxed_in_r2scan": {"lattice_angstrom": [[4.639, 9.278, 0.0], [-9.278, 4.639, 0.0], [-1.395, 3.018, 37.111]], "species": ["Pt", "Pt", "Pt", "Ta", "Ta", "Pt", "Pt", "Pt", "Ta", "Ta", "Pt", "Pt", "Ta", "Ta", "Pt", "Ta", "Ta", "Pt", "Pt", "Pt", "Pt", "Pt", "Pt", "Pt", "Pt", "Pt", "Pt", "Pt", "Te", "Te", "Pt", "Te", "Cd", "Cd", "Cd", "Cd", "Te", "Te", "Te", "Te", "Te", "Cd", "Cd", "Cd", "Cd", "Cd", "Te", "Te", "Te", "Te", "Te", "Cd", "Cd", "Cd", "Cd", "Cd", "Te", "Te", "Te", "Te", "Te", "Cd", "Cd", "Cd", "Cd", "Cd", "Te", "Te", "Te", "Te", "Te", "Cd", "Cd", "Cd", "Cd", "Cd", "Te", "Te", "Te", "Te", "Te", "Cd", "Cd", "Cd", "Cd", "Cd", "Te", "Te", "Te", "Te", "Te", "Cd", "Cd", "Cd", "Cd", "Te", "Cd", "Te", "Te", "Te", "Pt", "Pt", "Pt", "Pt", "Pt", "Pt", "Pt", "Pt", "Pt", "Pt", "Pt", "Ta", "Ta", "Pt", "Ta", "Ta", "Pt", "Pt", "Ta", "Ta", "Pt", "Pt", "Pt", "Ta", "Pt", "Ta", "Pt", "Pt", "Pt", "Pt", "Pt", "Pt", "Pt", "Pt", "Pt", "Pt", "Pt", "Pt", "Pt", "Pt", "Pt", "Pt", "Ta", "Ta", "Ta", "Ta", "Pt", "Pt", "Pt", "Pt", "Ta", "Ta", "Ta", "Ta", "Pt", "Pt", "Pt", "Pt", "Pt", "Pt", "Pt", "Pt", "Pt", "Pt", "Pt", "Pt", "Pt", "Pt"], "cartesian_positions_angstrom": [[-0.831, 5.923, -14.887], [-5.459, 8.555, -14.744], [-7.713, 6.3, -14.925], [-3.262, 6.914, -14.808], [1.258, 4.298, -14.736], [-5.363, 5.186, -14.872], [-3.079, 3.955, -14.886], [-0.925, 2.497, -14.78], [0.532, 8.196, -14.126], [-4.036, 10.841, -14.168], [-1.78, 9.522, -14.138], [2.682, 6.591, -14.054], [-5.074, 2.719, -13.497], [3.838, 9.499, -13.333], [-7.521, 4.243, -13.085], [-6.024, 6.772, -12.816], [-1.427, 4.222, -12.836], [0.607, 5.818, -12.568], [-1.672, 7.109, -12.649], [-3.924, 8.519, -12.574], [-6.468, 9.227, -12.044], [-4.105, 4.883, -12.352], [0.524, 2.373, -12.38], [-0.057, 9.843, -12.063], [-2.4, 11.081, -11.912], [2.01, 8.263, -11.934], [-4.897, 11.811, -11.901], [-2.234, 1.632, -11.545], [-6.243, 4.309, -10.759], [-2.142, 8.744, -10.612], [-6.852, 6.922, -10.396], [-2.509, 4.041, -10.38], [0.642, 4.533, -10.099], [-0.113, 0.506, -10.152], [-5.083, 9.552, -9.748], [0.905, 9.302, -9.497], [-4.77, 7.068, -8.376], [-4.686, 11.961, -8.354], [0.149, 6.818, -8.272], [0.057, 2.46, -8.062], [-4.655, 2.279, -8.107], [2.377, 6.959, -6.537], [-2.384, 2.326, -6.516], [-2.249, 6.956, -6.624], [-2.363, 11.576, -6.589], [-6.857, 6.953, -6.512], [2.32, 9.278, -4.92], [-2.32, 4.639, -4.92], [-2.32, 9.278, -4.92], [-6.959, 4.639, -4.92], [-6.959, 9.278, -4.92], [-4.639, 9.278, -3.28], [0.0, 0.0, -3.28], [0.0, 4.639, -3.28], [0.0, 9.278, -3.28], [-4.639, 4.639, -3.28], [-4.639, 11.598, -1.64], [0.0, 2.32, -1.64], [0.0, 6.959, -1.64], [0.0, 11.598, -1.64], [-4.639, 6.959, -1.64], [-2.32, 6.959, 0.0], [-2.32, 11.598, 0.0], [-6.959, 6.959, 0.0], [2.32, 6.959, 0.0], [-2.32, 2.32, 0.0], [-2.32, 9.278, 1.64], [-6.959, 4.639, 1.64], [-6.959, 9.278, 1.64], [2.32, 9.278, 1.64], [-2.32, 4.639, 1.64], [0.0, 4.639, 3.28], [0.0, 9.278, 3.28], [-4.639, 4.639, 3.28], [-4.639, 9.278, 3.28], [0.0, 0.0, 3.28], [0.0, 6.959, 4.92], [0.0, 11.598, 4.92], [-4.639, 6.959, 4.92], [-4.639, 11.598, 4.92], [0.0, 2.32, 4.92], [-6.98, 6.972, 6.609], [2.33, 6.957, 6.552], [-2.325, 2.443, 6.511], [-2.334, 7.007, 6.554], [-2.329, 11.551, 6.581], [-7.396, 4.605, 8.173], [-2.134, 4.692, 8.161], [2.576, 9.348, 8.107], [-2.105, 9.256, 8.287], [-6.685, 9.385, 8.276], [-4.751, 4.764, 8.802], [0.461, 8.85, 9.814], [-4.293, 9.74, 10.131], [4.138, 9.112, 10.543], [-5.123, 6.871, 10.784], [1.9, 5.789, 10.826], [-0.378, 3.034, 10.91], [-0.736, 11.694, 10.96], [-1.405, 6.621, 11.412], [1.942, 8.234, 12.238], [-2.767, 10.508, 12.357], [-5.095, 11.549, 12.207], [-0.378, 9.422, 12.359], [-4.954, 8.986, 13.254], [1.213, 3.787, 12.856], [-3.61, 6.063, 12.839], [-1.388, 1.547, 12.974], [-8.408, 4.952, 12.971], [-3.706, 2.776, 13.018], [-6.075, 3.842, 13.052], [-1.494, 4.31, 13.177], [-6.3, 6.528, 13.237], [-0.104, 7.019, 13.682], [-2.466, 8.348, 13.902], [2.327, 6.035, 13.877], [3.502, 8.495, 14.516], [-1.174, 10.745, 14.603], [-3.492, 11.929, 14.519], [1.186, 9.659, 14.52], [-4.533, 7.054, 15.312], [-2.19, 5.93, 15.262], [-6.822, 8.233, 15.26], [-4.412, 4.291, 15.192], [0.12, 4.711, 15.262], [0.17, 1.836, 15.246], [-2.27, 2.782, 15.246], [-6.93, 4.998, 15.305], [-3.269, 9.554, 16.091], [1.429, 7.328, 16.038], [-0.909, 8.41, 16.101], [-5.516, 10.773, 16.082], [-1.969, 12.035, 16.91], [2.73, 9.838, 16.858], [0.366, 10.939, 16.885], [-4.276, 13.269, 16.902], [-5.301, 5.418, 17.574], [-0.616, 3.19, 17.531], [-2.956, 4.308, 17.51], [-7.576, 6.671, 17.497], [-2.939, 7.273, 17.692], [1.723, 5.049, 17.677], [-0.681, 5.988, 17.667], [-5.338, 8.309, 17.687], [-1.704, 9.69, 18.411], [2.946, 7.433, 18.395], [0.644, 8.594, 18.423], [-3.968, 10.975, 18.448], [-4.978, 3.09, 19.119], [-0.258, 0.882, 19.113], [-2.633, 1.997, 19.086], [-7.295, 4.285, 19.133], [-3.704, 5.724, 19.863], [0.973, 3.479, 19.84], [-1.489, 4.386, 19.832], [-6.109, 6.736, 19.829], [-1.467, 7.367, 20.03], [-6.056, 9.802, 19.976], [-3.761, 8.585, 19.945], [0.885, 6.285, 20.014], [-2.371, 11.275, 20.662], [2.338, 9.086, 20.544], [-0.118, 9.926, 20.681], [-4.762, 12.276, 20.725], [-5.673, 4.486, 21.478], [-1.069, 2.189, 21.524], [-3.525, 3.081, 21.531], [-8.052, 5.635, 21.496]]}}, {"contact_face": "(001)", "contact_strains_percent": [6.0, -6.8], "area_angstrom2": 107.6, "formula": "Cd35Pt96Ta32Te40", "electron_barrier_eV": 0.95, "hole_barrier_eV": 0.29, "interface_energy_J_per_m2": 1.25, "rough_electron_barriers_at_the_semiconductors_upper_and_lower_faces_from_the_field_in_its_middle_eV": [1.01, 0.89], "k_mesh": [4, 4, 1], "largest_force_eV_per_angstrom": 0.079, "relaxation_settled": true, "thickest_mixed_layer_angstrom": 0.0, "contact_atoms": 128, "contact_atoms_over_3.6_angstrom_from_the_semiconductors": 96, "structure_from_the_learned_potential": {"lattice_angstrom": [[4.639, 9.278, 0.0], [-9.278, 4.639, 0.0], [-3.044, -4.197, 42.345]], "species": ["Ta", "Pt", "Ta", "Pt", "Pt", "Pt", "Pt", "Ta", "Ta", "Pt", "Pt", "Pt", "Pt", "Pt", "Pt", "Pt", "Ta", "Ta", "Pt", "Ta", "Pt", "Ta", "Pt", "Pt", "Pt", "Pt", "Pt", "Pt", "Pt", "Pt", "Pt", "Pt", "Te", "Te", "Te", "Cd", "Te", "Te", "Cd", "Cd", "Cd", "Cd", "Te", "Te", "Te", "Te", "Te", "Cd", "Cd", "Cd", "Cd", "Cd", "Te", "Te", "Te", "Te", "Te", "Cd", "Cd", "Cd", "Cd", "Cd", "Te", "Te", "Te", "Te", "Te", "Cd", "Cd", "Cd", "Cd", "Cd", "Te", "Te", "Te", "Te", "Te", "Cd", "Cd", "Cd", "Cd", "Cd", "Te", "Te", "Te", "Te", "Te", "Cd", "Cd", "Cd", "Cd", "Cd", "Te", "Te", "Te", "Te", "Te", "Cd", "Cd", "Cd", "Cd", "Cd", "Te", "Te", "Te", "Te", "Te", "Pt", "Pt", "Pt", "Pt", "Pt", "Pt", "Pt", "Pt", "Pt", "Pt", "Pt", "Ta", "Pt", "Ta", "Ta", "Ta", "Pt", "Pt", "Pt", "Pt", "Pt", "Pt", "Pt", "Pt", "Pt", "Ta", "Pt", "Ta", "Ta", "Ta", "Pt", "Pt", "Pt", "Pt", "Pt", "Pt", "Ta", "Ta", "Ta", "Ta", "Pt", "Pt", "Pt", "Pt", "Pt", "Pt", "Pt", "Pt", "Pt", "Pt", "Pt", "Pt", "Ta", "Ta", "Ta", "Ta", "Pt", "Pt", "Pt", "Pt", "Pt", "Pt", "Pt", "Pt", "Pt", "Pt", "Pt", "Pt", "Pt", "Pt", "Pt", "Pt", "Ta", "Ta", "Ta", "Ta", "Pt", "Pt", "Pt", "Pt", "Pt", "Pt", "Pt", "Pt", "Pt", "Pt", "Pt", "Pt", "Ta", "Ta", "Ta", "Ta", "Pt", "Pt", "Pt", "Pt"], "cartesian_positions_angstrom": [[2.751, 10.086, -15.526], [-1.872, 6.637, -15.577], [-1.873, 12.456, -15.503], [0.434, 11.285, -15.568], [-6.498, 9.022, -15.537], [-6.533, 6.034, -15.537], [0.44, 8.36, -15.564], [0.444, 5.477, -15.477], [-4.175, 7.83, -15.441], [-1.892, 9.504, -15.508], [-4.16, 10.718, -15.442], [-4.187, 13.663, -15.463], [2.764, 7.213, -15.51], [0.436, 2.637, -15.464], [-4.211, 4.89, -15.48], [-1.898, 3.691, -15.456], [-1.175, 8.056, -13.374], [-8.03, 5.833, -13.323], [-5.744, 7.504, -13.273], [-5.835, 10.335, -13.294], [1.182, 9.8, -13.298], [-3.442, 3.431, -13.308], [-3.368, 12.28, -13.14], [-1.047, 11.094, -13.214], [-1.072, 5.25, -13.188], [-3.405, 6.411, -13.174], [1.141, 6.926, -13.24], [-5.694, 4.62, -13.165], [3.431, 8.451, -13.088], [-1.131, 2.154, -13.105], [1.179, 3.939, -13.014], [-3.487, 9.36, -13.046], [2.517, 9.906, -11.065], [-1.633, 9.548, -11.068], [-2.739, 4.718, -10.923], [-4.311, 7.704, -10.862], [-7.14, 4.701, -10.93], [2.459, 4.78, -10.793], [-0.069, 6.629, -10.796], [-4.771, 11.997, -10.708], [-0.125, 3.122, -10.652], [-4.847, 4.58, -8.716], [-4.624, 7.21, -8.095], [0.002, 11.248, -8.178], [-0.024, 1.883, -8.203], [-4.617, 11.076, -8.144], [0.035, 7.368, -8.168], [2.364, 6.967, -6.631], [-2.324, 2.322, -6.582], [-2.197, 6.95, -6.553], [-2.31, 11.596, -6.576], [-7.111, 7.016, -6.555], [2.32, 9.278, -4.92], [-2.32, 4.639, -4.92], [-2.32, 9.278, -4.92], [-6.959, 4.639, -4.92], [-6.959, 9.278, -4.92], [-4.639, 9.278, -3.28], [0.0, 0.0, -3.28], [0.0, 4.639, -3.28], [0.0, 9.278, -3.28], [-4.639, 4.639, -3.28], [-4.639, 11.598, -1.64], [0.0, 2.32, -1.64], [0.0, 6.959, -1.64], [0.0, 11.598, -1.64], [-4.639, 6.959, -1.64], [-2.32, 6.959, 0.0], [-2.32, 11.598, 0.0], [-6.959, 6.959, 0.0], [2.32, 6.959, 0.0], [-2.32, 2.32, 0.0], [-2.32, 9.278, 1.64], [-6.959, 4.639, 1.64], [-6.959, 9.278, 1.64], [2.32, 9.278, 1.64], [-2.32, 4.639, 1.64], [0.0, 4.639, 3.28], [0.0, 9.278, 3.28], [-4.639, 4.639, 3.28], [-4.639, 9.278, 3.28], [0.0, 0.0, 3.28], [0.0, 6.959, 4.92], [0.0, 11.598, 4.92], [-4.639, 6.959, 4.92], [-4.639, 11.598, 4.92], [0.0, 2.32, 4.92], [-6.984, 6.932, 6.602], [2.273, 6.892, 6.579], [-2.363, 2.305, 6.587], [-2.356, 7.019, 6.576], [-2.372, 11.566, 6.596], [-1.705, 9.276, 8.122], [-6.36, 9.275, 8.075], [-2.108, 4.662, 8.097], [-6.667, 4.602, 8.204], [2.711, 9.242, 8.175], [-8.809, 4.769, 9.959], [-2.87, 8.863, 10.552], [1.383, 9.342, 10.562], [-3.103, 5.109, 10.606], [1.724, 4.663, 10.55], [-0.568, 2.753, 10.664], [-0.302, 6.809, 10.722], [-5.69, 6.689, 10.764], [-4.787, 11.237, 10.796], [-0.419, 11.85, 10.848], [-3.969, 12.97, 12.69], [0.546, 1.79, 12.919], [-1.704, 8.774, 13.079], [2.867, 6.429, 12.888], [-3.958, 7.228, 12.74], [0.595, 10.485, 12.958], [-4.058, 4.169, 12.983], [-6.374, 8.194, 12.984], [-1.76, 5.842, 13.029], [2.91, 9.273, 13.055], [-1.809, 11.564, 13.048], [-6.401, 5.297, 13.077], [0.562, 4.666, 13.104], [0.638, 7.705, 13.165], [-4.048, 9.926, 13.17], [-1.76, 3.01, 13.196], [-8.031, 4.997, 15.226], [1.35, 6.214, 15.296], [-0.992, 7.355, 15.346], [-5.645, 9.661, 15.309], [-3.347, 8.418, 15.329], [-5.668, 3.878, 15.321], [-3.371, 11.384, 15.309], [-1.022, 1.574, 15.337], [-5.685, 6.68, 15.286], [-3.348, 5.595, 15.27], [-3.38, 2.692, 15.354], [-1.024, 10.232, 15.337], [3.613, 7.903, 15.29], [1.304, 3.261, 15.283], [1.301, 9.105, 15.39], [-1.053, 4.396, 15.385], [0.602, 1.862, 17.596], [-4.038, 4.198, 17.608], [2.922, 6.507, 17.596], [-1.726, 8.832, 17.612], [-1.771, 2.932, 17.65], [-6.412, 5.257, 17.606], [0.557, 7.578, 17.642], [-4.09, 9.882, 17.625], [2.884, 9.335, 17.65], [-1.759, 11.663, 17.63], [0.571, 4.72, 17.619], [-4.096, 7.006, 17.634], [-4.066, 12.825, 17.603], [0.57, 10.508, 17.681], [-6.401, 8.172, 17.618], [-1.751, 5.873, 17.641], [1.31, 9.087, 19.919], [-3.334, 11.406, 19.887], [-1.008, 4.455, 19.898], [-5.661, 6.764, 19.887], [3.604, 7.876, 19.907], [-1.04, 10.195, 19.915], [1.281, 3.239, 19.899], [-3.356, 5.562, 19.907], [-1.021, 1.532, 19.946], [-5.663, 3.854, 19.94], [1.298, 6.16, 19.945], [-3.346, 8.481, 19.943], [-7.995, 4.993, 19.941], [-3.346, 2.696, 19.964], [-5.663, 9.648, 19.937], [-1.022, 7.333, 19.945], [2.038, 7.649, 22.212], [-2.604, 9.974, 22.208], [-0.28, 3.019, 22.214], [-4.922, 5.34, 22.205], [-4.91, 11.146, 22.212], [-0.276, 8.815, 22.217], [-7.233, 6.507, 22.202], [-2.592, 4.187, 22.214], [2.053, 10.587, 22.256], [-2.584, 12.913, 22.257], [-0.261, 5.949, 22.25], [-4.911, 8.259, 22.243], [4.347, 9.379, 22.261], [-0.301, 11.691, 22.259], [2.033, 4.739, 22.264], [-2.608, 7.065, 22.246], [2.777, 9.113, 24.521], [-1.873, 11.429, 24.527], [0.462, 4.496, 24.529], [-4.195, 6.802, 24.502], [-4.175, 12.621, 24.529], [0.448, 10.265, 24.523], [-6.513, 7.97, 24.546], [-1.864, 5.666, 24.5], [2.788, 6.249, 24.542], [-1.848, 8.576, 24.53], [0.476, 1.615, 24.532], [-4.18, 3.923, 24.509], [0.43, 7.326, 24.57], [-4.215, 9.636, 24.538], [-1.897, 2.672, 24.553], [-6.539, 5.012, 24.56]]}, "structure_relaxed_in_r2scan": {"lattice_angstrom": [[4.639, 9.278, 0.0], [-9.278, 4.639, 0.0], [-3.058, -4.31, 42.327]], "species": ["Ta", "Pt", "Ta", "Pt", "Pt", "Pt", "Pt", "Ta", "Ta", "Pt", "Pt", "Pt", "Pt", "Pt", "Pt", "Pt", "Ta", "Ta", "Pt", "Ta", "Pt", "Ta", "Pt", "Pt", "Pt", "Pt", "Pt", "Pt", "Pt", "Pt", "Pt", "Pt", "Te", "Te", "Te", "Cd", "Te", "Te", "Cd", "Cd", "Cd", "Cd", "Te", "Te", "Te", "Te", "Te", "Cd", "Cd", "Cd", "Cd", "Cd", "Te", "Te", "Te", "Te", "Te", "Cd", "Cd", "Cd", "Cd", "Cd", "Te", "Te", "Te", "Te", "Te", "Cd", "Cd", "Cd", "Cd", "Cd", "Te", "Te", "Te", "Te", "Te", "Cd", "Cd", "Cd", "Cd", "Cd", "Te", "Te", "Te", "Te", "Te", "Cd", "Cd", "Cd", "Cd", "Cd", "Te", "Te", "Te", "Te", "Te", "Cd", "Cd", "Cd", "Cd", "Cd", "Te", "Te", "Te", "Te", "Te", "Pt", "Pt", "Pt", "Pt", "Pt", "Pt", "Pt", "Pt", "Pt", "Pt", "Pt", "Ta", "Pt", "Ta", "Ta", "Ta", "Pt", "Pt", "Pt", "Pt", "Pt", "Pt", "Pt", "Pt", "Pt", "Ta", "Pt", "Ta", "Ta", "Ta", "Pt", "Pt", "Pt", "Pt", "Pt", "Pt", "Ta", "Ta", "Ta", "Ta", "Pt", "Pt", "Pt", "Pt", "Pt", "Pt", "Pt", "Pt", "Pt", "Pt", "Pt", "Pt", "Ta", "Ta", "Ta", "Ta", "Pt", "Pt", "Pt", "Pt", "Pt", "Pt", "Pt", "Pt", "Pt", "Pt", "Pt", "Pt", "Pt", "Pt", "Pt", "Pt", "Ta", "Ta", "Ta", "Ta", "Pt", "Pt", "Pt", "Pt", "Pt", "Pt", "Pt", "Pt", "Pt", "Pt", "Pt", "Pt", "Ta", "Ta", "Ta", "Ta", "Pt", "Pt", "Pt", "Pt"], "cartesian_positions_angstrom": [[2.738, 10.11, -15.506], [-1.844, 6.759, -15.735], [-1.892, 12.466, -15.485], [0.433, 11.323, -15.608], [-6.493, 9.084, -15.652], [-6.539, 6.082, -15.545], [0.416, 8.409, -15.588], [0.399, 5.461, -15.415], [-4.197, 7.835, -15.39], [-1.911, 9.559, -15.5], [-4.191, 10.752, -15.447], [-4.184, 13.723, -15.489], [2.731, 7.235, -15.514], [0.412, 2.633, -15.468], [-4.211, 4.926, -15.497], [-1.916, 3.706, -15.461], [-1.271, 8.035, -13.42], [-8.04, 5.891, -13.333], [-5.8, 7.544, -13.228], [-5.911, 10.305, -13.359], [1.166, 9.799, -13.318], [-3.471, 3.453, -13.345], [-3.382, 12.306, -13.168], [-1.024, 11.155, -13.217], [-1.14, 5.273, -13.225], [-3.456, 6.435, -13.183], [1.069, 6.97, -13.231], [-5.728, 4.633, -13.225], [3.384, 8.382, -13.114], [-1.177, 2.094, -13.074], [1.077, 3.906, -13.014], [-3.547, 9.43, -12.934], [2.56, 9.835, -11.102], [-1.551, 9.6, -11.101], [-2.756, 4.695, -10.932], [-4.277, 7.672, -10.841], [-7.158, 4.598, -11.002], [2.445, 4.647, -10.812], [-0.075, 6.465, -10.798], [-4.649, 11.64, -10.803], [-0.17, 3.08, -10.595], [-4.801, 4.593, -8.622], [-4.612, 7.233, -8.085], [0.04, 11.26, -8.173], [-0.01, 1.8, -8.172], [-4.598, 11.118, -8.13], [0.042, 7.38, -8.219], [2.348, 6.968, -6.632], [-2.301, 2.324, -6.56], [-2.164, 6.95, -6.546], [-2.276, 11.595, -6.573], [-7.122, 7.014, -6.529], [2.32, 9.278, -4.92], [-2.32, 4.639, -4.92], [-2.32, 9.278, -4.92], [-6.959, 4.639, -4.92], [-6.959, 9.278, -4.92], [-4.639, 9.278, -3.28], [0.0, 0.0, -3.28], [0.0, 4.639, -3.28], [0.0, 9.278, -3.28], [-4.639, 4.639, -3.28], [-4.639, 11.598, -1.64], [0.0, 2.32, -1.64], [0.0, 6.959, -1.64], [0.0, 11.598, -1.64], [-4.639, 6.959, -1.64], [-2.32, 6.959, 0.0], [-2.32, 11.598, 0.0], [-6.959, 6.959, 0.0], [2.32, 6.959, 0.0], [-2.32, 2.32, 0.0], [-2.32, 9.278, 1.64], [-6.959, 4.639, 1.64], [-6.959, 9.278, 1.64], [2.32, 9.278, 1.64], [-2.32, 4.639, 1.64], [0.0, 4.639, 3.28], [0.0, 9.278, 3.28], [-4.639, 4.639, 3.28], [-4.639, 9.278, 3.28], [0.0, 0.0, 3.28], [0.0, 6.959, 4.92], [0.0, 11.598, 4.92], [-4.639, 6.959, 4.92], [-4.639, 11.598, 4.92], [0.0, 2.32, 4.92], [-6.986, 6.955, 6.6], [2.274, 6.901, 6.548], [-2.366, 2.383, 6.574], [-2.36, 7.052, 6.565], [-2.378, 11.588, 6.579], [-1.729, 9.307, 8.13], [-6.366, 9.321, 8.092], [-1.976, 4.714, 8.109], [-6.591, 4.612, 8.176], [2.705, 9.281, 8.14], [-8.804, 4.852, 9.815], [-3.096, 8.752, 10.434], [1.579, 9.403, 10.623], [-3.081, 5.147, 10.57], [1.806, 4.829, 10.607], [-0.41, 2.842, 10.745], [-0.391, 6.997, 10.836], [-5.692, 6.78, 10.754], [-4.688, 11.341, 10.873], [-0.358, 11.878, 10.924], [-3.894, 13.107, 12.686], [0.579, 1.863, 13.024], [-1.69, 8.75, 12.914], [2.926, 6.477, 12.92], [-3.962, 7.227, 12.771], [0.585, 10.463, 13.012], [-4.042, 4.207, 12.923], [-6.37, 8.216, 13.036], [-1.773, 5.841, 13.061], [2.95, 9.333, 13.076], [-1.857, 11.515, 13.056], [-6.354, 5.383, 13.119], [0.573, 4.742, 13.121], [0.717, 7.754, 13.256], [-4.012, 9.895, 13.237], [-1.776, 3.012, 13.248], [-8.018, 4.994, 15.247], [1.365, 6.204, 15.352], [-0.963, 7.369, 15.328], [-5.61, 9.678, 15.352], [-3.319, 8.415, 15.339], [-5.656, 3.886, 15.292], [-3.351, 11.388, 15.372], [-1.009, 1.583, 15.383], [-5.706, 6.681, 15.386], [-3.368, 5.596, 15.228], [-3.384, 2.663, 15.381], [-1.009, 10.225, 15.267], [3.638, 7.913, 15.273], [1.312, 3.332, 15.278], [1.31, 9.078, 15.504], [-1.083, 4.356, 15.463], [0.656, 1.951, 17.594], [-3.997, 4.268, 17.568], [2.974, 6.594, 17.596], [-1.677, 8.902, 17.567], [-1.775, 2.922, 17.688], [-6.404, 5.247, 17.624], [0.563, 7.577, 17.677], [-4.078, 9.892, 17.642], [2.921, 9.378, 17.688], [-1.722, 11.69, 17.621], [0.591, 4.758, 17.646], [-4.07, 7.046, 17.644], [-4.031, 12.864, 17.613], [0.593, 10.549, 17.727], [-6.378, 8.226, 17.636], [-1.732, 5.918, 17.643], [1.335, 9.112, 19.93], [-3.31, 11.436, 19.88], [-1.001, 4.47, 19.888], [-5.652, 6.782, 19.866], [3.607, 7.862, 19.916], [-1.046, 10.17, 19.9], [1.282, 3.24, 19.913], [-3.362, 5.545, 19.887], [-1.011, 1.538, 19.966], [-5.66, 3.85, 19.941], [1.303, 6.155, 19.958], [-3.344, 8.469, 19.926], [-7.987, 4.994, 19.942], [-3.338, 2.697, 19.987], [-5.649, 9.655, 19.948], [-1.02, 7.321, 19.94], [2.019, 7.588, 22.205], [-2.63, 9.905, 22.179], [-0.296, 2.979, 22.213], [-4.941, 5.297, 22.179], [-4.933, 11.091, 22.204], [-0.307, 8.746, 22.193], [-7.257, 6.453, 22.193], [-2.61, 4.136, 22.202], [2.033, 10.545, 22.266], [-2.599, 12.868, 22.244], [-0.276, 5.9, 22.232], [-4.923, 8.217, 22.228], [4.315, 9.31, 22.273], [-0.335, 11.604, 22.264], [2.009, 4.669, 22.274], [-2.636, 6.989, 22.234], [2.718, 8.992, 24.498], [-1.936, 11.31, 24.488], [0.424, 4.404, 24.529], [-4.235, 6.703, 24.477], [-4.222, 12.51, 24.497], [0.39, 10.131, 24.496], [-6.548, 7.872, 24.541], [-1.896, 5.571, 24.475], [2.755, 6.172, 24.528], [-1.89, 8.493, 24.502], [0.454, 1.574, 24.481], [-4.194, 3.913, 24.438], [0.372, 7.199, 24.56], [-4.276, 9.506, 24.529], [-1.982, 2.508, 24.591], [-6.613, 4.854, 24.588]]}}], "notes_on_the_results": {"notes": ["in cell 2 the two interfaces together are rich in the semiconductor's anions, as the search could choose among a face's endings and add atoms; a real contact with fewer to draw on could have another barrier", "the search could add or remove atoms at the chemical potentials given, as if from a reservoir, and the interface energy includes what that gained; had the two crystals been their only source, with pure elements left over, the same cells would give 1.38 J/m², or less if those elements reacted in turn", "the calculated gap is 0.2 to 0.4 eV narrower than the measured one"]}, "run_times": ["structure search with the learned potential PET-MAD, 2 runs (168 to 203 atoms): 774 to 923 s each on 16 vCPUs (AMD EPYC, Intel Xeon).", "r²SCAN relaxation in our DFT code, 2 runs (168 to 203 atoms): 355 to 445 s each on 60 vCPUs (AMD EPYC, Intel Xeon).", "r²SCAN single point in our DFT code (168 atoms): 689 s on 60 vCPUs (AMD EPYC).", "r²SCAN single point in our DFT code (203 atoms): 473 s on 60 vCPUs (AMD EPYC)."]}